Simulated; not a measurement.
{"formula": "BiInTe3", "space_group": "P2_1/m", "property": "large polarons", "method": {"name": "r²SCAN+rVV10, by Fröhlich's model and Feynman's solution of it, from the band masses, the Born charges and the vibrations at Γ, with the response to a field in r²SCAN", "program": "dft", "known_error": "In our tests on six simple semiconductors and halides, the electrons' coupling lay within 20% of the value that follows from measurements in five (listed by Devreese, arXiv:cond-mat/0004497) and was half of it in CuCl (whose measured phonon we took from memory), and holes, edges of d or f bands and compounds of Pb, Bi or Po weren't tested."}, "notes": ["Spin–orbit coupling is left out. Where an edge is made of the levels of Bi or In or Te, other than s levels, it can change that carrier's mass severalfold, and the other values change with the mass.", "Masses are in electron masses, at the polar phonons' energy from each band edge, and α is the Fröhlich coupling. The model leaves out short-range forces, which can trap a carrier whatever its α.", "Here k is in the reciprocal vectors of the cell that is given.", "The remaining notes are on the crystal's structure and ground state.", "The ground state's two gaps alone don't show whether spin–orbit coupling has inverted the bands.", "Without spin–orbit coupling, the gap in r²SCAN+rVV10 of a compound of Pb, Bi or Po can be far wider than the real one, as it is in PbTe and Bi₂Te₃.", "With spin–orbit coupling a gap in r²SCAN+rVV10 is usually too narrow, unless the bands are inverted, so it needn't be nearer the real one than the gap without."], "caution": "Some of these results are doubtful; see the notes after them.", "values": {"electron_frohlich_coupling": null, "electron_polaron_binding_meV": null, "electron_polaron_mass_m_e": null, "hole_frohlich_coupling": null, "hole_polaron_binding_meV": null, "hole_polaron_mass_m_e": null, "mean_longitudinal_polar_phonon_meV": null}, "structure": {"cell": {"a": 8.136, "b": 4.28, "c": 11.215, "beta": 89.6}, "sites": [["Bi", "2e", 0.2075, 0.25, 0.4351], ["In", "2e", 0.4416, 0.25, 0.8756], ["Te", "2e", 0.0151, 0.25, 0.6734], ["Te", "2e", 0.5078, 0.25, 0.6381], ["Te", "2e", 0.7371, 0.25, 0.0193]], "relaxed_in": "r²SCAN+rVV10", "starting_structure": "a calculated one from the Alexandria database"}, "ground_state": {"method": "r²SCAN+rVV10", "program": "dft", "energy_above_hull_meV_per_atom": 109, "magnetic_order": "none"}, "notes_on_the_results": {"notes": ["A polar vibration is so soft that the coupling depends on small errors in the forces. The lowest polar one lies at 13 cm⁻¹, and its kinetic energy is 49% Te, 32% In and 19% Bi. Adding (2.5 meV)² to the square of each vibration's energy changes the coupling by more than our limit of 8%.", "ε∞ is 11.40 and ε₀ is 27.7, and 1/ε∞ − 1/ε₀, as a mean over directions, is 0.0465. The longitudinal polar modes that screen most lie between 2 and 21 meV. One mean stands for them only roughly. Of all this, only ε∞ counts as a value.", "Electrons, at a point near k = (0, 0, 0.11): the conductivity mass is 0.25, and α uses ⟨√m⟩² = 0.32. Summed over the polar modes, α is 0.98, and with a mean phonon of 11 meV the length √(ħ/2mω) is 33.6 Å. The polaron is bound by 10.4 meV, and its mass is 0.32. With the band's anisotropy, the coupling is taken to add to the polaron's mass as α = 1.43 would in a round band. By direction and band, the masses run from about 0.12 to 2.6 or more, so one mass stands for them only roughly. None of these numbers for the electrons counts as a value, since they rest on that soft vibration.", "Holes, at the zone-boundary point k = (0, 0, 0.5): the conductivity mass is 0.66, and α uses ⟨√m⟩² = 1.2. Summed over the polar modes, α is 2.08, and with a mean phonon of 10 meV the length √(ħ/2mω) is 17.5 Å. The polaron is bound by 21.6 meV, and its mass is 1.4. With the band's anisotropy, the coupling is taken to add to the polaron's mass as α = 3.37 would in a round band. By direction and band, the masses run from about 0.24 to 9.5 or more, so one mass stands for them only roughly. None of these numbers for the holes counts as a value, since they rest on that soft vibration.", "The lowest vibration at Γ, at 13 cm⁻¹, is too near zero to tell whether the crystal would distort.", "With so narrow a calculated gap, ε∞ and a light band's mass can be far off, and the polarons' values with them.", "The remaining notes are on the crystal's structure and ground state.", "Started from a learned potential's guess instead, DFT relaxes the crystal into another form, with space group P2_1/m and 39.40 Å³ per atom, which is 39 meV per atom lower.", "Another structure of this formula, one built by analogy in space group P2_1/m too but with its atoms arranged differently, lies 77 meV per atom below the crystal."]}, "run_times": {"this_property": ["r²SCAN+rVV10 finite-difference Γ-point phonons with their ground state, 2 runs (10 atoms): 3.1 min (120 k-points) and 7.4 min (396 k-points) on 16 vCPUs (AMD EPYC).", "r²SCAN DFPT permittivity and Born charges with their ground state (10 atoms, 120 k-points, further k-points of its own for the field's response): 6.1 min on 16 vCPUs (Intel Xeon).", "r²SCAN+rVV10 single point with band energies, 2 runs (10 atoms, 60 k-points): 13 s (bands at 197 k-points) and 17 s (bands at 105 k-points) on 16 vCPUs (AMD EPYC).", "r²SCAN+rVV10 single point with band energies, 3 runs (10 atoms, 60 k-points): from 20 s (bands at 1 k-point) to 27 s (bands at 15 k-points) on 4 vCPUs (AMD EPYC), summing to 74 s.", "Together these used 4.6 vCPU-hours."]}}